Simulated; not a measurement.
{"formula": "SrIrO3", "space_group": "C2/c", "property": "plasma frequency and Fermi velocity", "method": {"name": "r²SCAN", "program": "The DFT code and BoltzTraP2 26.3.1", "known_error": "In our tests on 28 metals, its plasma frequencies missed the measured ones by 13% in the median and were mostly too high, most of all in the magnets Fe and FeSn, at 1.7 and 2.6 times the measured."}, "notes": ["BoltzTraP2 interpolated the bands from 1233 irreducible k-points. The sums over the Fermi surface are at 300 K, without spin–orbit coupling. The plasma frequency is Drude's, unscreened. All electrons are taken to have one mean free path λ, which isn't calculated. Correlations that make electrons heavier are left out.", "The remaining notes are on the crystal's structure and ground state.", "A crystal with this formula and space group has been made, but this one began from another, predicted structure, and needn't have the same arrangement of atoms."], "caution": "Some of these results are doubtful; see the notes after them.", "values": {"plasma_frequency_eV": 2.91, "rms_fermi_velocity_1e5_m_per_s": 3.46, "resistivity_times_mean_free_path_1e-16_ohm_m2": 23.8, "lowest_plasma_frequency_eV": 0.76, "highest_plasma_frequency_eV": 4.8, "resistivity_times_mean_free_path_along_best_axis_1e-16_ohm_m2": 9.93, "resistivity_times_mean_free_path_along_worst_axis_1e-16_ohm_m2": 167}, "structure": {"cell": {"a": 5.728, "b": 9.398, "c": 5.135, "beta": 102.54}, "sites": [["Sr", "4e", 0, 0.3334, 0.25], ["Ir", "4a", 0, 0, 0], ["O", "4e", 0, 0.8354, 0.25], ["O", "8f", 0.2479, 0.078, 0.3118]], "relaxed_in": "r²SCAN", "starting_structure": "a calculated one from the Alexandria database"}, "ground_state": {"method": "r²SCAN", "program": "dft", "energy_above_hull_meV_per_atom": 79, "magnetic_order": "none"}, "notes_on_the_results": {"notes": ["The plasma frequency is 4.80 eV along c, 1.33 along b and 0.76 normal to the bc plane, with a root mean square of 2.91. On their own k-mesh, these sums have 0.36 states per eV and atom at the Fermi level.", "The resistivity times λ is 9.93 × 10⁻¹⁶ Ω m² along c, 52.3 along b and 167 normal to the bc plane, with a harmonic mean of 23.8.", "Its free electrons move almost only along one direction. Such a metal often opens a gap by a Peierls distortion, which needs a larger cell or less symmetry than the relaxation allows.", "The remaining notes are on the crystal's structure and ground state.", "The crystal lies 79 meV per atom above another structure of this formula, one built by analogy with a form of CaIrO₃, in space group Cmcm."]}, "run_times": {"this_property": ["r²SCAN single point with band energies, 5 runs (10 atoms, 360 k-points): from 9 s (bands at 165 k-points) to 19 s (bands at 1,233 k-points) on 16 vCPUs (AMD EPYC), summing to 71 s.", "BoltzTraP2, band interpolation and Boltzmann transport, 3 runs (10 atoms, 3 bands): from 3 s (165 irreducible k-points) to 7 s (1,233 irreducible k-points) on 4 vCPUs (AMD EPYC), summing to 14 s.", "Together these used 20 vCPU-minutes."]}}